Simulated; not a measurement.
{"formula": "Mg6Se5S", "space_group": "C2/m", "property": "large polarons", "method": {"name": "r²SCAN, by Fröhlich's model and Feynman's solution of it, from the band masses, the Born charges and the vibrations at Γ", "program": "dft", "known_error": "In our tests on six simple semiconductors and halides, the electrons' coupling lay within 20% of the value that follows from measurements in five (listed by Devreese, arXiv:cond-mat/0004497) and was half of it in CuCl (whose measured phonon we took from memory), and holes, edges of d or f bands and compounds of Pb, Bi or Po weren't tested."}, "notes": ["Spin–orbit coupling is left out. Where an edge is made of the levels of Se, other than s levels, it can change that carrier's mass severalfold, and the other values change with the mass.", "Masses are in electron masses, at the polar phonons' energy from each band edge, and α is the Fröhlich coupling. The model leaves out short-range forces, which can trap a carrier whatever its α.", "Here k is in the reciprocal vectors of the cell that is given.", "The remaining notes are on the crystal's structure and ground state.", "The gap in r²SCAN is typically 20 to 30% too narrow, by our tests."], "caution": "Some of these results are doubtful; see the notes after them.", "structure": {"cell": {"a": 6.65, "b": 11.519, "c": 6.648, "beta": 109.47}, "sites": [["Mg", "4i", 0.2573, 0, 0.7463], ["Mg", "8j", 0.2447, 0.3375, 0.7469], ["Se", "2a", 0, 0, 0], ["Se", "4g", 0, 0.3331, 0], ["Se", "4h", 0, 0.1669, 0.5], ["S", "2d", 0, 0.5, 0.5]], "relaxed_in": "r²SCAN", "starting_structure": "a calculated one from the Alexandria database"}, "values": {"electron_frohlich_coupling": null, "electron_polaron_binding_meV": null, "electron_polaron_mass_m_e": null, "hole_frohlich_coupling": 2.38, "hole_polaron_binding_meV": 99, "hole_polaron_mass_m_e": null, "mean_longitudinal_polar_phonon_meV": 40}, "ground_state": {"method": "r²SCAN", "program": "dft", "energy_above_hull_meV_per_atom": 16, "magnetic_order": "none"}, "notes_on_the_results": {"notes": ["ε∞ is 5.61 and ε₀ is 17.1, and 1/ε∞ − 1/ε₀, as a mean over directions, is 0.120. The longitudinal polar modes that screen most lie at about 41 meV.", "Electrons, at the zone-boundary point k = (0, 1, 0): the conductivity mass is 0.31, and α uses ⟨√m⟩² = 0.32. Summed over the polar modes, α is 1.25, and with a mean phonon of 40 meV the length √(ħ/2mω) is 17.3 Å. The polaron is bound by 50.9 meV, and its mass is 0.39. None of these numbers for the electrons counts as a value, since in r²SCAN another valley at the zone-boundary point k = (0.5, 0.5, −0.5), or a flat stretch of the band, lies within 0.05 eV of their edge, and the model leaves that out.", "Holes, at Γ: the conductivity mass is 0.99, and α uses ⟨√m⟩² = 1.2, over 3 bands. Summed over the polar modes, α is 2.38, and with a mean phonon of 40 meV the length √(ħ/2mω) is 9.1 Å. The polaron is bound by 98.7 meV, and its mass is 1.6. The bands' mixing, which is left out, would make the polaron heavier. By direction and band, the masses run from about 0.17 to 5.6 or more, so one mass stands for them only roughly. The conductivity mass and the polaron's mass are unsure, since they depend on how the band is interpolated and averaged between the calculated directions. The band is no ellipsoid, and by a rough estimate its warping could change the polaron's mass by over a fifth. So the polaron's mass counts as no value. By another interpolation of the bands, summed over the whole zone with any other valleys, the conductivity mass is about 0.86 instead.", "Each band within 0.12 eV of an edge is calculated out to 0.4 Å⁻¹ from it, and interpolated smoothly between the calculated directions. The conductivity mass is from the carriers' mean squared speed in those bands, by Boltzmann's weights. Their kT is set to two fifths of the phonons' energy, so that a parabolic band's current would be carried at that energy.", "For the coupling and the range of masses, a band is taken as a parabola in each direction, which understates α and the polaron's mass where it flattens further out. Where it doesn't reach the phonons' energy, the parabola is fitted where it comes nearest to that, and is rough. In the coupling, a split-off band counts by its Boltzmann factor at 300 K, or is left out if it's over 0.04 eV away and flat in some direction. A polaron's mass is the conductivity mass times the factor that Feynman's whole solution gives for the ellipsoid that best fits its band."]}, "run_times": {"this_property": ["r²SCAN DFPT Γ-point phonons, permittivity and Born charges with their ground state (12 atoms, 4×4×4 k-mesh, further k-points of its own for the field's response): 51 s on 16 vCPUs (AMD EPYC).", "r²SCAN single point with band energies, 2 runs (12 atoms, 36 k-points, bands at 105 k-points): 8 to 9 s each on 16 vCPUs (AMD EPYC).", "r²SCAN single point with band energies, 2 runs (12 atoms, 36 k-points, bands at 22 k-points): 7 to 11 s each on 4 vCPUs (AMD EPYC).", "Together these used 19 vCPU-minutes."]}}